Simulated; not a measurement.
{"formula": "Bi2Te2O7", "space_group": "C2/m", "property": "infrared spectrum", "method": {"name": "r²SCAN, from the harmonic vibrations at Γ and the Born charges", "program": "dft", "known_error": "In our tests of r²SCAN on 200 measured infrared and Raman lines of 41 crystals, half of the frequencies were within 1.6% and nine in ten within 7%, soft ones worst, but no intensity was compared with a measurement."}, "notes": ["By symmetry, the optical modes are 8Ag + 7Bg, seen in Raman spectra alone; and 6Au + 9Bu, seen in infrared spectra alone.", "Only a few kinds of bond are examined in naming a mode's motion, so it may also stretch others.", "The lines are at their harmonic, transverse frequencies, and a negative one is imaginary. Stability away from Γ wasn't calculated. Intensities are areas, averaged over directions and for a mole of the formula as it's written. A relative one has the largest as 100, and is null where symmetry forbids the line. Brackets give the direction of the field that is absorbed. Only the main shares of the kinetic energy are given.", "The values leave out spin–orbit coupling.", "The remaining notes are on the crystal's structure and ground state.", "With spin–orbit coupling a gap in r²SCAN is usually too narrow, so it needn't be nearer the real one than the gap without."], "caution": "Some of these results are doubtful; see the notes after them.", "structure": {"cell": {"a": 8.161, "b": 7.837, "c": 5.853, "beta": 98.38}, "sites": [["Bi", "4g", 0, 0.277, 0], ["Te", "4i", 0.2463, 0, 0.5756], ["O", "2c", 0, 0, 0.5], ["O", "4i", 0.4999, 0, 0.2273], ["O", "8j", 0.2331, 0.1877, 0.7768]], "relaxed_in": "r²SCAN", "starting_structure": "a calculated one from the Alexandria database"}, "values": {"infrared_active_lines": 15, "strongest_line_cm-1": null, "as_calculated_for_the_unstable_structure": {"strongest_line_cm-1": 171, "its_intensity_km_per_mol": 4199, "total_intensity_km_per_mol": 10605, "highest_polar_longitudinal_frequency_cm-1": 746, "lines": [{"frequency_cm-1": -63, "symmetry": "Bu (⊥ b)", "relative_intensity": 0, "raman_active": false, "kinetic_energy": "O 90%", "motion": "bends Te₂O₇ groups"}, {"frequency_cm-1": 45, "symmetry": "Bu (⊥ b)", "relative_intensity": 3, "raman_active": false, "kinetic_energy": "Te 55%, Bi 41%"}, {"frequency_cm-1": 55, "symmetry": "Bg", "relative_intensity": null, "raman_active": true, "kinetic_energy": "Bi 40%, O 35%, Te 24%"}, {"frequency_cm-1": 77, "symmetry": "Bg", "relative_intensity": null, "raman_active": true, "kinetic_energy": "Bi 88%"}, {"frequency_cm-1": 104, "symmetry": "Au (∥ b)", "relative_intensity": 0, "raman_active": false, "kinetic_energy": "O 42%, Te 31%, Bi 27%"}, {"frequency_cm-1": 114, "symmetry": "Bg", "relative_intensity": null, "raman_active": true, "kinetic_energy": "Bi 52%, O 47%"}, {"frequency_cm-1": 122, "symmetry": "Ag", "relative_intensity": null, "raman_active": true, "kinetic_energy": "Bi 64%, Te 30%"}, {"frequency_cm-1": 139, "symmetry": "Au (∥ b)", "relative_intensity": 0, "raman_active": false, "kinetic_energy": "O 97%", "motion": "bends Te₂O₇ groups"}, {"frequency_cm-1": 155, "symmetry": "Ag", "relative_intensity": null, "raman_active": true, "kinetic_energy": "Te 66%, Bi 20%"}, {"frequency_cm-1": 156, "symmetry": "Au (∥ b)", "relative_intensity": 0, "raman_active": false, "kinetic_energy": "O 65%, Te 22%", "motion": "bends Te₂O₇ groups"}, {"frequency_cm-1": 171, "symmetry": "Bu (⊥ b)", "relative_intensity": 100, "raman_active": false, "kinetic_energy": "O 83%", "motion": "stretches Te–O"}, {"frequency_cm-1": 175, "symmetry": "Bu (⊥ b)", "relative_intensity": 2, "raman_active": false, "kinetic_energy": "O 43%, Bi 29%, Te 28%"}, {"frequency_cm-1": 175, "symmetry": "Bg", "relative_intensity": null, "raman_active": true, "kinetic_energy": "Te 59%, O 23%, Bi 18%", "motion": "turns Te₂O₇ groups"}, {"frequency_cm-1": 203, "symmetry": "Ag", "relative_intensity": null, "raman_active": true, "kinetic_energy": "Te 62%, O 31%", "motion": "stretches Te–O symmetrically"}, {"frequency_cm-1": 275, "symmetry": "Bu (⊥ b)", "relative_intensity": 11, "raman_active": false, "kinetic_energy": "O 76%, Te 17%", "motion": "bends Te₂O₇ groups"}, {"frequency_cm-1": 289, "symmetry": "Ag", "relative_intensity": null, "raman_active": true, "kinetic_energy": "O 76%, Te 16%", "motion": "bends Te₂O₇ groups"}, {"frequency_cm-1": 305, "symmetry": "Ag", "relative_intensity": null, "raman_active": true, "kinetic_energy": "O 83%, Te 16%"}, {"frequency_cm-1": 316, "symmetry": "Bg", "relative_intensity": null, "raman_active": true, "kinetic_energy": "O 99%", "motion": "bends Te₂O₇ groups"}, {"frequency_cm-1": 334, "symmetry": "Au (∥ b)", "relative_intensity": 18, "raman_active": false, "kinetic_energy": "O 96%", "motion": "bends Te₂O₇ groups"}, {"frequency_cm-1": 338, "symmetry": "Bu (⊥ b)", "relative_intensity": 20, "raman_active": false, "kinetic_energy": "O 88%", "motion": "bends Te₂O₇ groups"}, {"frequency_cm-1": 409, "symmetry": "Bu (⊥ b)", "relative_intensity": 7, "raman_active": false, "kinetic_energy": "O 97%", "motion": "bends Te₂O₇ groups"}, {"frequency_cm-1": 434, "symmetry": "Ag", "relative_intensity": null, "raman_active": true, "kinetic_energy": "O 97%", "motion": "bends Te₂O₇ groups"}, {"frequency_cm-1": 436, "symmetry": "Bg", "relative_intensity": null, "raman_active": true, "kinetic_energy": "O 97%", "motion": "bends Te₂O₇ groups"}, {"frequency_cm-1": 482, "symmetry": "Ag", "relative_intensity": null, "raman_active": true, "kinetic_energy": "O 99%", "motion": "bends Te₂O₇ groups"}, {"frequency_cm-1": 525, "symmetry": "Au (∥ b)", "relative_intensity": 22, "raman_active": false, "kinetic_energy": "O 96%", "motion": "bends Te₂O₇ groups"}, {"frequency_cm-1": 580, "symmetry": "Bu (⊥ b)", "relative_intensity": 29, "raman_active": false, "kinetic_energy": "O 96%", "motion": "stretches Te–O antisymmetrically"}, {"frequency_cm-1": 620, "symmetry": "Au (∥ b)", "relative_intensity": 27, "raman_active": false, "kinetic_energy": "O 90%", "motion": "stretches Te–O antisymmetrically"}, {"frequency_cm-1": 629, "symmetry": "Bg", "relative_intensity": null, "raman_active": true, "kinetic_energy": "O 89%", "motion": "stretches Te–O antisymmetrically"}, {"frequency_cm-1": 711, "symmetry": "Ag", "relative_intensity": null, "raman_active": true, "kinetic_energy": "O 94%", "motion": "stretches Te–O"}, {"frequency_cm-1": 713, "symmetry": "Bu (⊥ b)", "relative_intensity": 14, "raman_active": false, "kinetic_energy": "O 95%", "motion": "stretches Te–O"}]}}, "ground_state": {"method": "r²SCAN", "program": "dft", "energy_above_hull_meV_per_atom": 52, "magnetic_order": "none"}, "notes_on_the_results": {"notes": ["No line or strength counts as a value, since the structure is unstable.", "The Born charges, as means over directions and each element's atoms, are 4.02 for Bi, 4.26 for Te and −2.37 for O. A line's dipole needn't follow from the mean Born charges, since their principal values run from 2.59 to 6.38 for Te and from −6.21 to −1.00 for O.", "An imaginary frequency means that in r²SCAN the crystal would distort along that vibration. Moving the atoms along the vibration at 63i cm⁻¹ would lower the space group to Cm.", "The remaining notes are on the crystal's structure and ground state.", "The crystal lies 52 meV per atom above another structure of this formula, one from the Materials Project in space group Pbcn.", "Without spin–orbit coupling, a wide gap in r²SCAN of an oxide of Bi is typically within about 10% of the measured edge of absorption."]}, "run_times": {"this_property": ["r²SCAN DFPT Γ-point phonons, permittivity and Born charges with their ground state (11 atoms, 45 k-points, further k-points of its own for the field's response): 24 s on 16 vCPUs (AMD EPYC)."]}}